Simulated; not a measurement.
{"formula": "CsCaHgBr5", "space_group": "C2/c", "property": "Bader charges", "method": {"name": "r²SCAN+rVV10, with Bader's analysis of the density", "program": "our DFT code", "known_error": "In our tests on over 100 crystals, our DFT code's and VASP's mean charges of an element differed by 0.01 e in the median, and by about 0.3 e at most, in perchlorates, where our DFT code's match a calculation with all the electrons."}, "notes": ["Sites are numbered by element in the order of the structure's list, and are given only where an element's atoms differ by 0.05 e or more.", "A Bader charge is not an oxidation state: in a salt it's usually smaller, and in an alloy it also counts how the atoms share the space.", "Our own script averages the atoms' charges, and gives any maximum of the density on a bond between two like atoms of a non-metal or metalloid to those atoms.", "The values leave out spin–orbit coupling.", "The remaining notes are on the crystal's structure and ground state.", "The gap of a halide in r²SCAN+rVV10 is typically 25 to 35% too narrow, by our tests.", "With spin–orbit coupling a gap in r²SCAN+rVV10 is usually too narrow, so it needn't be nearer the real one than the gap without."], "values": {"mean_charges_e": {"Cs": 0.86, "Ca": 1.57, "Hg": 0.72, "Br": -0.63}, "charges_of_unlike_sites_e": {"Br1": -0.78, "Br2": -0.58, "Br3": -0.6}, "mean_basin_volumes_Å3": {"Cs": 39.0, "Ca": 13.8, "Hg": 26.5, "Br": 42.0}}, "structure": {"cell": {"a": 9.532, "b": 12.741, "c": 10.418, "beta": 111.11}, "sites": [["Cs", "4e", 0, 0.3524, 0.25], ["Ca", "4a", 0, 0, 0], ["Hg", "4e", 0, 0.6856, 0.25], ["Br", "4e", 0, 0.0751, 0.25], ["Br", "8f", 0.1162, 0.2092, 0.5954], ["Br", "8f", 0.1915, 0.4261, 0.9568]], "relaxed_in": "r²SCAN+rVV10", "starting_structure": "a calculated one from the Alexandria database"}, "ground_state": {"method": "r²SCAN+rVV10", "program": "our DFT code", "energy_above_hull_meV_per_atom": 48, "magnetic_order": "none"}, "run_times": {"this_property": ["Our DFT code, r²SCAN+rVV10 single point with Bader charges (16 atoms, 84 k-points): 26 s on 16 vCPUs (Intel Xeon)."]}}